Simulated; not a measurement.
{"formula": "LuCuO2", "space_group": "R-3m", "property": "large polarons", "method": {"name": "r²SCAN, by Fröhlich's model and Feynman's solution of it, from the band masses, the Born charges and the vibrations at Γ", "program": "dft", "known_error": "In our tests on six simple semiconductors and halides, the electrons' coupling lay within 20% of the value that follows from measurements in five (listed by Devreese, arXiv:cond-mat/0004497) and was half of it in CuCl (whose measured phonon we took from memory), and holes, edges of d or f bands and compounds of Pb, Bi or Po weren't tested."}, "notes": ["Masses are in electron masses, at the polar phonons' energy from each band edge, and α is the Fröhlich coupling. The model leaves out short-range forces, which can trap a carrier whatever its α.", "Here k is in the reciprocal vectors of the cell that is given.", "The remaining notes are on the crystal's structure and ground state.", "r²SCAN binds monovalent Cu in oxides too weakly against divalent Cu and the metal, by about 0.1 eV for each Cu atom in our test against measurement. So it makes Cu₂O unstable against CuO and Cu, though the real one is stable.", "r²SCAN puts Cu's and Ag's filled d levels too high, so such a compound's gap is typically 0.8 to 1.5 eV too narrow, and can close."], "structure": {"cell": {"a": 3.427, "c": 17.074}, "sites": [["Lu", "3a", 0, 0, 0], ["Cu", "3b", 0, 0, 0.5], ["O", "6c", 0, 0, 0.3937]], "relaxed_in": "r²SCAN", "starting_structure": "a calculated one, made by putting other elements into a structure from the Materials Project or the Crystallography Open Database and relaxing it with the learned potential PET-OMat"}, "values": {"electron_frohlich_coupling": 1.56, "electron_polaron_binding_meV": 83, "electron_polaron_mass_m_e": 0.94, "hole_frohlich_coupling": 3.89, "hole_polaron_binding_meV": 218, "hole_polaron_mass_m_e": null, "mean_longitudinal_polar_phonon_meV": 52}, "ground_state": {"method": "r²SCAN", "program": "dft", "energy_above_hull_meV_per_atom": 31, "magnetic_order": "none"}, "notes_on_the_results": {"notes": ["ε∞ is 4.80 and ε₀ is 10.5, and 1/ε∞ − 1/ε₀, as a mean over directions, is 0.112. The longitudinal polar modes that screen most lie between 30 and 86 meV.", "Electrons, at Γ: the conductivity mass is 0.70, and α uses ⟨√m⟩² = 0.71. Summed over the polar modes, α is 1.56, and with a mean phonon of 52 meV the length √(ħ/2mω) is 10.2 Å. The polaron is bound by 83.2 meV, and its mass is 0.94.", "Holes, at a point near k = (0.36, 0.28, 0.5): the conductivity mass is 2.8, and α uses ⟨√m⟩² = 4.5. Summed over the polar modes, α is 3.89, and with a mean phonon of 53 meV the length √(ħ/2mω) is 4.0 Å. The polaron is bound by 218 meV, and its mass is 10. With the band's anisotropy, the coupling adds to the polaron's mass, to first order, as α = 5.56 would in a round band. By direction and band, the masses run from about 1.3 to 26 or more, so one mass stands for them only roughly. The polaron's mass counts as no value, since at so strong a coupling it rises steeply with any error in α, and the carrier may trap itself. Another valley at the zone-boundary point k = (0, 0, 1.5), 0.14 eV further from the gap, is left out. By another interpolation of the bands, summed over the whole zone with any other valleys, the conductivity mass is about 2.5 instead.", "Each band within 0.12 eV of an edge is calculated out to 0.4 Å⁻¹ from it, and interpolated smoothly between the calculated directions. The conductivity mass is from the carriers' mean squared speed in those bands, by Boltzmann's weights. Their kT is set to two fifths of the phonons' energy, so that a parabolic band's current would be carried at that energy.", "For the coupling and the range of masses, a band is taken as a parabola in each direction, which understates α and the polaron's mass where it flattens further out. Where it doesn't reach the phonons' energy, the parabola is fitted where it comes nearest to that, and is rough. In the coupling, a split-off band counts by its Boltzmann factor at 300 K, or is left out if it's over 0.04 eV away and flat in some direction. A polaron's mass is the conductivity mass times the factor that Feynman's whole solution gives for the ellipsoid that best fits its band."]}, "run_times": {"this_property": ["r²SCAN DFPT Γ-point phonons, permittivity and Born charges with their ground state (4 atoms, 256 k-points, further k-points of its own for the field's response): 22 s on 4 vCPUs (AMD EPYC).", "r²SCAN single point with band energies, 6 runs (4 atoms, 196 k-points): from 3 s (bands at 1 k-point) to 10 s (bands at 197 k-points) on 4 vCPUs, summing to 30 s.", "r²SCAN single point with band energies, 3 runs (4 atoms, 196 k-points, bands at 15 k-points): 5 to 10 s each on 4 vCPUs (Intel Xeon), summing to 21 s.", "Together these used 4.9 vCPU-minutes."]}}